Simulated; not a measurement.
{"formula": "K2IrBr6", "space_group": "Fm-3m", "property": "magnetic ordering temperature, exchange couplings and magnons", "method": {"name": "r²SCAN linear response, with a classical Monte Carlo", "program": "The DFT code and UppASD 6.0.2"}, "notes": ["These values belong to the calculated collinear order, which may well not be the real one, and another order would have others.", "The spins are turned slightly, with all the electrons free to relax, and the energy is mapped on E = −Σ J e·e over pairs of unit vectors, so a positive J favours parallel spins.", "The Curie–Weiss temperature is much rougher than an ordering temperature, and can have the wrong sign where couplings compete.", "A coupling's neighbours are the number of such pairs that an atom of its first site has, on average.", "The values leave out spin–orbit coupling.", "The remaining notes are on the crystal's structure and ground state.", "Without a U, r²SCAN+rVV10 can turn an insulating oxide or halide with moments into a metal.", "The magnetic orders were compared without spin–orbit coupling, which is strong on Ir, and can change which is lowest.", "r²SCAN+rVV10 can give a metal moments that are too large, or that the real one lacks, and can choose the wrong order."], "caution": "Some of these results are doubtful; see the notes after them.", "structure": {"cell": {"a": 10.167}, "sites": [["K", "8c", 0.25, 0.25, 0.25], ["Ir", "4a", 0, 0, 0], ["Br", "24e", 0.2432, 0, 0]], "relaxed_in": "r²SCAN+rVV10", "starting_structure": "a calculated one from the Materials Cloud three-dimensional crystals database, as copied in the data set Massive Atomic Diversity"}, "values": {"curie_temperature_K": 143, "mean_field_temperature_K": 191, "curie_weiss_temperature_K": 191, "model_keeps_the_order": true, "magnon_bandwidth_meV": 136, "mean_spins_with_what_they_induce_μB": {"Ir": 1.0}, "chief_couplings": [{"pair": "Ir–Ir", "distance_Å": 7.19, "neighbours": 12, "J_meV": 4.41}, {"pair": "Ir–Ir", "distance_Å": 10.17, "neighbours": 6, "J_meV": 0.98}, {"pair": "Ir–Ir", "distance_Å": 12.45, "neighbours": 24, "J_meV": -0.38}]}, "ground_state": {"method": "r²SCAN+rVV10", "program": "dft", "energy_above_hull_meV_per_atom": 8, "magnetic_order": "ferromagnetic"}, "notes_on_the_results": {"notes": ["An oxide or a halide without a gap is often a false metal, whose couplings can be far from the real crystal's.", "In this calculation it is a metal.", "All of one atom's couplings add up to: Ir +49.4 meV. The model fades them out between 12 and 24 Å, and each sum is of the faded ones, though the chief couplings are given whole.", "In the model this order is stable against every small turn, so no spiral, canting or other order lies lower.", "Moments this small change their size as they turn, which the model leaves out, so the temperatures may be wrong by a factor of two or more.", "The magnons are from linear spin-wave theory without anisotropy, and the stiffness D of ħω = Dq² is 613 meV Å². That is an exchange stiffness A of 0.93 pJ/m. But the long waves depend too much on distant couplings for that to be given as a value. The higher magnons would be broadened by the electrons' spin flips. The model holds these small moments at a fixed size, so its magnons may be far off.", "The response is on a k-mesh of 343 points, with a smearing of 0.1 eV.", "A metal's distant couplings converge slowly. In our test on 142 metals of up to 16 atoms, by the force theorem, a k-mesh 1.5 times as fine, with the couplings faded out by 36 Å, changed the mean-field temperature by a median 1%. It changed those stiffnesses and magnon speeds that we would give as values by a median 3%, and one in ten by over 14%, and it reversed the order's stability against small turns in 9 of the metals.", "The remaining notes are on the crystal's structure and ground state.", "The gap with spin–orbit coupling isn't given, since it didn't pass our checks.", "The crystal lies 8 meV per atom above another structure of this formula, one built by analogy with a form of K₂SnBr₆, in space group P4/mnc.", "The Ir ions lie on a symmetry axis and, by a rough count from the net moment, may have their d level partly filled. Uniform strains that split it led to no clearly lower state, but no run started from a Jahn–Teller distortion that alternates from ion to ion. So r²SCAN+rVV10 could have missed a gap that needs such a distortion, or an order of the orbitals or charges."]}, "run_times": {"this_property": ["r²SCAN single point (9 atoms, 4×4×4 k-mesh, spin-polarised, light settings): 10 s on 4 vCPUs (AMD EPYC).", "r²SCAN single point with exchange couplings (9 atoms, 7×7×7 k-mesh, spin-polarised): 6.8 min on 4 vCPUs (Intel Xeon).", "UppASD, classical Heisenberg Monte Carlo temperature scan with the model's ground state and spin waves (1 spin and 112 couplings per cell, supercells of some thousands of spins): 2.3 min on 2 vCPUs (AMD EPYC).", "Together these used 32 vCPU-minutes."]}}